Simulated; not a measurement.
{"formula": "Hf4Ru2In5", "space_group": "P2/m", "property": "Mössbauer parameters", "of": {"nucleus": "99Ru"}, "method": {"name": "r²SCAN", "program": "dft", "known_error": "In our tests its isomer shifts missed 11 measured ones by 0.06 mm/s on average, of a range of 1.9."}, "notes": ["The parameters are for atoms at rest. Velocities are for the γ ray of 89.4 keV. The coupling is eQVzz, for the excited level's tabulated quadrupole moment Q of +231 mb (Stone, IAEA, INDC(NDS)-0833, 2021).", "The isomer shift is against Ru metal, from the density at the nucleus by a straight line that is fitted to the measured shifts of 11 sites. Four of those are complex ions, which we calculated in salts of our own choice. We haven't compared this nucleus's calculated couplings with measured ones.", "Spin–orbit coupling is left out, which can move the gradients at and beside Hf and In. In our tests it moved some heavy elements' by next to nothing, and Bi's in Bi₂Se₃ by over half."], "structure": {"cell": {"a": 7.623, "b": 3.22, "c": 9.386, "beta": 93.56}, "sites": [["Hf", "2m", 0.2985, 0, 0.5647], ["Hf", "2m", 0.3086, 0, 0.1475], ["Ru", "2n", 0.417, 0.5, 0.3568], ["In", "1b", 0, 0.5, 0], ["In", "2n", 0.0357, 0.5, 0.333], ["In", "2n", 0.3462, 0.5, 0.8636]], "relaxed_in": "r²SCAN", "starting_structure": "a calculated one from the Alexandria database"}, "values": {"sites": {"Ru": {"isomer_shift_mm_per_s": -0.02, "quadrupole_coupling_mm_per_s": 0.62, "Vzz_1e21_V_per_m2": 7.99, "asymmetry": 0.47, "Vzz_axis": "along b"}}}, "ground_state": {"method": "r²SCAN", "program": "dft", "energy_above_hull_meV_per_atom": 57, "magnetic_order": "none"}, "notes_on_the_results": {"notes": ["By Löwdin's projections, Ru's d orbitals hold 7.39 electrons, and dxy + dx²−y² − (dxz + dyz)/2 − dz² is +0.11, with z along the axis of Vzz. These counts move charge from anions to cations, so they compare only between sites with like neighbours, and to about 0.03 electron. A positive imbalance makes Vzz more positive, but uneven p orbitals, which aren't counted, often outweigh it."]}, "run_times": {"this_property": ["r²SCAN single point with electric field gradients, 2 runs (11 atoms): 40 s (400 k-points) and 64 s (780 k-points) on 16 vCPUs (Intel Xeon).", "r²SCAN single point (11 atoms, 400 k-points): 33 s on 16 vCPUs (Intel Xeon).", "Together these used 37 vCPU-minutes."]}}